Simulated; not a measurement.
{"formula": "CsCdBr3", "space_group": "P6_3/mmc", "property": "point defect", "of": {"defect": "Li on Cd's site"}, "method": {"name": "HSE06 supercell at one k-point, with the atoms held where r²SCAN+rVV10 left them after a search in PBEsol, and corrected for its size", "program": "VASP 6.6.1, with our DFT code for the band gap and the permittivities, and pydefect 0.10.1 for the correction", "known_error": "Only two deep acceptors' levels were checked, which were 0.06 and 0.13 eV deeper than measured; it binds localised holes less deeply than our study in r²SCAN, by up to 2 eV in the widest gaps."}, "notes": ["Charges from +1 to −1 were calculated, in a supercell of 50 atoms whose images lie 10.1 Å apart. There, at one mean-value k-point, away from Γ, VASP relaxed nine defect structures with PBEsol, and then, with r²SCAN+rVV10, the best at each charge that the defect held. A relaxation stops, often at its first step in the second functional, once it is predicted to gain under 4 meV more in the first or 8 meV in the second, and that gain is counted. One that runs out of steps may have up to 50 meV left. The size correction (after Kumagai and Oba) uses a static permittivity of 6.8 to 10.9 by axis.", "Only the nearest neighbours are listed, so longer bonds may be left out.", "The remaining notes are on the crystal's structure and ground state.", "The gap of a halide in r²SCAN+rVV10 is typically 25 to 35% too narrow, by our tests."], "caution": "Some of these results are doubtful; see the notes after them.", "structure": {"cell": {"a": 7.637, "c": 6.656}, "sites": [["Cs", "2c", "1/3", "2/3", 0.25], ["Cd", "2a", 0, 0, 0], ["Br", "6h", 0.8321, 0.6642, 0.25]], "relaxed_in": "r²SCAN+rVV10", "starting_structure": "a measured one from the Crystallography Open Database"}, "values": {"host_band_gap_eV": 4.12, "stable_charges": [0, -1], "further_charges_may_be_stable": true, "transition_levels": [{"charges": "0/-1", "above_valence_band_eV": null, "below_conduction_band_eV": null}]}, "ground_state": {"method": "r²SCAN+rVV10", "program": "our DFT code", "energy_above_hull_meV_per_atom": 0, "magnetic_order": "none"}, "notes_on_the_results": {"notes": ["VASP then ran HSE06 on two of the defect's structures and on the perfect cell, with the atoms held. Those are the states that were stable in r²SCAN or might become so, and the hybrid hasn't tested any other charge. The valence-band top is the perfect cell's highest level, moved by r²SCAN's step from its k-point to the true top, and the gap of 4.1 eV is HSE06's by our DFT code.", "As the Fermi level rises through the gap, the defect's charge goes from 0 to −1. (0/−1) isn't settled: at a charge of 0, the study in r²SCAN, with self-interaction taken out, traps its hole, and the hybrid binds it less than that study does, and by under 0.6 eV if at all, on a structure from that study. It isn't known whether the defect can turn positive.", "Counting from the valence-band top, the study from r²SCAN+rVV10's energies, in the same gap, has (0/−1) at 1.21 eV. That study's energy at a charge of 0 isn't plain r²SCAN's, whose self-interaction tends to spread a carrier. The trapped hole's energy is taken from its orbital, as calculated in the same structure without that carrier.", "At a charge of −1, it has 6 Br at 2.74 to 2.81 Å and 2 Cd at 3.20 Å, where Cd had 6 Br at 2.78 Å and 2 Cd at 3.33 Å.", "With self-interaction taken out, the study in r²SCAN traps a hole 1.21 eV from the valence-band top, at a charge of 0. Methods can differ by half an eV or more on such a carrier, even on one structure.", "These further numbers aren't settled. A state at a charge of 0 isn't counted, since a carrier is bound less than in r²SCAN with its self-interaction taken out. If it is counted, then by HSE06's own states, at 0 and −1, (0/−1) lies 0.48 eV above the valence-band top.", "No starting structure put a second hole into the first one's distortion, so a state with two may lie lower than any here, which would deepen its level or add one.", "HSE06 often makes so wide a gap too narrow, by a few tenths of an eV or, in the widest, by over 2 eV, so levels may lie further from one edge or both than is given, and one just inside the true gap may be missed.", "The remaining notes are on the crystal's structure and ground state.", "The crystal's relaxation began in space group P6_3mc with 10 atoms in the primitive cell, and ended within 0.03 Å of the higher symmetry of space group P6_3/mmc."]}, "run_times": {"this_property": ["Our DFT code, r²SCAN single point, 2 runs (10 atoms): 8 s (36 k-points) and 14 s (150 k-points) on 4 vCPUs (AMD EPYC).", "Our DFT code, r²SCAN single point with band energies, 2 runs (10 atoms, 36 k-points): 10 s (bands at 8 k-points) and 17 s (bands at 40 k-points) on 4 vCPUs (AMD EPYC).", "Our DFT code, HSE06 single point with band energies (10 atoms, 3×3×3 k-mesh, bands at 1 k-point): 64 s on 16 vCPUs (Intel Xeon).", "Our DFT code, r²SCAN single point with band energies (10 atoms, 80 k-points, bands at 4 k-points): 14 s on 4 vCPUs (Intel Xeon 6975P-C).", "Our DFT code, r²SCAN DFPT Γ-point phonons, permittivity and Born charges with their ground state (10 atoms, 36 k-points, further k-points of its own for the field's response): 2.8 min on 4 vCPUs (Intel Xeon Platinum 8175M).", "pydefect, finite-size charge corrections, 15 runs: 2 to 4 s each on 4 vCPUs (AMD EPYC), summing to 37 s.", "Its runs, timed or not, include those on the perfect crystal, and the semilocal search for the defect's structures."]}}